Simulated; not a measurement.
{"formula": "SrAl2Ge2", "space_group": "P-3m1", "property": "thermal expansion", "method": {"name": "the quasi-harmonic approximation to first order (Grüneisen's relation), by finite displacements in r²SCAN", "program": "The DFT code for the forces and stresses, with our own scripts for the phonons and their sums", "known_error": "In our test of r²SCAN on 24 metals, mostly elements, the mean coefficient near 300 K was typically 10% from the measured one, and nine in ten were within 27%, while along an axis r²SCAN and PBEsol differed by up to 7 × 10⁻⁶/K in seven metals, and by 17 in a layered one."}, "notes": ["The phonons are frozen waves at 4 special wavevectors, in supercells of up to 20 atoms, with the crystal pulled and pushed by up to 0.8%.", "The modes and the stiffness are kept as at 0 K, so above 300 K a real crystal's coefficient usually rises further than these do.", "The full quasi-harmonic approximation, which lets the crystal soften as it swells, is no surer than the first order. Here the full approximation takes each frequency as a straight line in the strain. In our test on seven cubic crystals, a fifth to a third of its rise over the first-order value came from that simplification.", "In our test, a finer set of wavevectors typically moved the Grüneisen parameter of a group of modes by under 0.1, but by up to 0.4, and its mean frequency by up to 6%.", "The listed modes are at the volume of 0 K, and their Grüneisen parameters are for pressure from all sides. A single mode's is less sure than a group's, above all at a low frequency.", "In a metal the axes are much less sure than their mean.", "Left out are defects, melting and other changes of phase, and any anharmonicity beyond the modes' shift with strain.", "A mean coefficient is over the directions, and at one temperature unless a range is named. The bulk moduli are Reuss's bound. Those at 0 and 300 K are the static lattice's at those temperatures' volumes, so they have only the softening that comes from swelling. The modes are grouped by frequency, and their Grüneisen parameters are weighted by heat capacity. Those, the thermal pressures and any compliances are at the volume of 0 K with zero-point motion, and the mean coefficient is the thermal pressure over three times the modulus there.", "Wavevectors q are in the reciprocal axes of the conventional cell."], "caution": "Some of these results are doubtful; see the notes after them.", "structure": {"cell": {"a": 4.226, "c": 7.472}, "sites": [["Sr", "1a", 0, 0, 0], ["Al", "2d", "1/3", "2/3", 0.3762], ["Ge", "2d", "1/3", "2/3", 0.7265]], "relaxed_in": "r²SCAN", "starting_structure": "a calculated one from the Materials Project"}, "values": {"mean_linear_expansion_at_300_K_1e-6_per_K": 11.8, "expansion_by_axis_at_300_K_1e-6_per_K": {"a": 10.3, "b": 10.3, "c": 15.0}, "thermal_pressure_by_axis_at_300_K_MPa_per_K": {"a": 2.1, "b": 2.1, "c": 2.2}, "compliances_at_0_K_per_TPa": {"S11 + S12": 6.58, "S13": -1.52, "S33": 9.72}, "mean_linear_expansion_by_temperature_1e-6_per_K": {"100 K": 7.4, "200 K": 10.8, "300 K": 11.8, "400 K": 12.2, "500 K": 12.4, "700 K": 12.6, "1000 K": 12.7, "1300 K": null}, "mean_linear_expansion_from_300_to_1000_K_1e-6_per_K": 12.5, "fully_quasi_harmonic_expansion_at_300_K_1e-6_per_K": 12.4, "mean_gruneisen_parameter_at_300_K": 1.28, "mean_frequency_by_third_of_the_modes_cm-1": {"lowest": 100, "middle": 172, "highest": 288}, "gruneisen_parameter_by_third_of_the_modes": {"lowest": 1.2, "middle": 1.3, "highest": 1.3}, "part_of_mean_expansion_by_third_of_the_modes_1e-6_per_K": {"lowest": 4.1, "middle": 4.1, "highest": 3.7}, "thermal_pressure_at_300_K_MPa_per_K": 2.1, "zero_point_swelling_percent_of_volume": 0.52, "volume_at_300_K_Å3_per_atom": 23.4, "density_at_300_K_g_per_cm3": 4.07, "static_bulk_modulus_GPa": 61, "bulk_modulus_at_0_K_GPa": 60, "bulk_modulus_at_300_K_GPa": 58, "heat_capacity_at_constant_pressure_at_300_K_J_per_K_mol_atoms": 23.5, "specific_heat_at_300_K_J_per_g_K": 0.409, "calculated_wavevectors": [{"at": "q = (1/4, 0, 0)", "percent_of_zone": 25.0, "modes_as_cm-1_and_gruneisen_parameter": [[65, 0.8], [67, 1.5], [103, 1.1], [108, 1.3], [121, 1.9], [121, 1.6], [132, 1.3], [151, 1.5], [178, 1.28], [239, 1.32], [258, 1.29], [277, 1.31], [297, 1.34], [311, 1.11], [319, 1.06]]}, {"at": "q = (1/4, 0, 1/2)", "percent_of_zone": 25.0, "modes_as_cm-1_and_gruneisen_parameter": [[72, 0.7], [76, 0.4], [88, 1.4], [98, 1.3], [123, 1.8], [128, 2.0], [144, 1.5], [148, 1.4], [177, 1.23], [240, 1.34], [260, 1.27], [277, 1.31], [297, 1.34], [306, 1.14], [323, 1.05]]}, {"at": "q = (1/4, 1/4, 0)", "percent_of_zone": 25.0, "modes_as_cm-1_and_gruneisen_parameter": [[88, 0.9], [100, 1.6], [111, 0.6], [126, 1.2], [137, 1.8], [147, 1.0], [152, 1.2], [167, 1.2], [181, 1.25], [231, 1.32], [242, 1.43], [271, 1.46], [295, 1.46], [301, 1.18], [302, 1.21]]}, {"at": "q = (1/4, 1/4, 1/2)", "percent_of_zone": 25.0, "modes_as_cm-1_and_gruneisen_parameter": [[94, 1.9], [95, 0.5], [104, 1.5], [122, 0.9], [139, 1.2], [140, 1.5], [154, 1.0], [169, 1.3], [184, 1.34], [231, 1.31], [242, 1.41], [270, 1.45], [294, 1.46], [305, 1.23], [308, 1.14]]}]}, "ground_state": {"method": "r²SCAN", "program": "dft", "energy_above_hull_meV_per_atom": 0, "magnetic_order": "none"}, "notes_on_the_results": {"notes": ["The wavevectors were chosen by the learned potentials PET-OMAD and PET-MAD, which give 14.6 and 11.6 × 10⁻⁶/K for the mean coefficient at 300 K, on structures that the potentials relaxed and DFT didn't. In our tests such a set typically missed a denser one's mean coefficient by 1%, and one time in ten by 4%, and an axis by three times as much.", "By 1300 K its length along an axis has changed by over 1.7%, beyond which this first-order theory isn't trusted. At face value, and if the crystal stays solid, its mean coefficient is 12.7 × 10⁻⁶/K at 1300 K, which isn't counted as a result.", "No mode at these wavevectors has a negative Grüneisen parameter.", "In DFT the crystal has no imaginary mode at the wavevectors that were calculated for these numbers, near the volume that zero-point motion gives it. The electrons are smeared by 0.25 eV, which can hide an instability that comes from states near the Fermi level. The crystal is stable throughout the zone in the learned potentials PET-OMAD, PET-MAD and PET-OMat, on structures that the potentials relaxed and DFT didn't.", "A separate calculation of its harmonic spectrum, by frozen waves, found no imaginary mode at its own wavevectors.", "The remaining notes are on the crystal's structure and ground state.", "Learned potentials relaxed some other structures of this formula and put them higher, and DFT didn't calculate them, so one may still be lower.", "The ground state's bands, in r²SCAN, touch or overlap only slightly, and that functional can close a real gap."]}, "run_times": {"this_property": ["The learned potential PET-OMAD, relaxation, and quasi-harmonic phonons in supercells (5-atom unit cell): 46 s on 4 vCPUs (AMD EPYC).", "The learned potential PET-MAD, relaxation, and quasi-harmonic phonons in supercells (5-atom unit cell): 68 s on 4 vCPUs (AMD EPYC).", "The learned potential PET-OMat, relaxation, and quasi-harmonic phonons in supercells (5-atom unit cell): 48 s on 4 vCPUs (AMD EPYC).", "r²SCAN single point, 14 runs (5 atoms, 972 k-points): 18 to 30 s each on 4 vCPUs (Intel Xeon), summing to 5.8 min.", "r²SCAN single point, 72 runs (20 atoms, 64 k-points): 11 to 46 s each on 16 vCPUs, summing to 34 min.", "Together these used 9.8 vCPU-hours."]}}